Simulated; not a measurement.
{"formula": "Cs2Ce2SnSe6", "space_group": "C2/m", "property": "effective masses", "method": {"name": "r²SCAN+rVV10 without spin–orbit coupling or phonons, as the bare bands' conductivity masses, averaged over each edge's carriers at 300 K", "program": "The DFT code and BoltzTraP2 26.3.1"}, "notes": ["A carrier's mass is the harmonic mean over directions.", "The distance to the next band is the least at one k-point, among the states within 0.1 eV of the edge.", "A density-of-states mass gives the effective density of states at 300 K, and can lie under the conductivity mass where a band isn't parabolic.", "Spin–orbit coupling on its heavy atoms can change the masses markedly.", "Values are capped at 50 mₑ. A heavier mass is only rough, and the interpolation's noise can make it far too light.", "Coordinates of k are in the reciprocal axes of the conventional cell.", "The remaining notes are on the crystal's structure and ground state.", "r²SCAN leaves the 4f electron of trivalent Ce at the Fermi level, which can make an insulator a metal. A partly filled 4f shell has several states in r²SCAN, and a calculation can end in one that is up to 0.1 eV per atom above the lowest."], "caution": "Some of these results are doubtful; see the notes after them.", "structure": {"cell": {"a": 7.39, "b": 12.797, "c": 8.677, "beta": 105.56}, "sites": [["Cs", "4g", 0, 0.161, 0], ["Ce", "4h", 0, 0.3337, 0.5], ["Sn", "2c", 0, 0, 0.5], ["Se", "4i", 0.2876, 0, 0.3161], ["Se", "8j", 0.2304, 0.1728, 0.6831]], "relaxed_in": "r²SCAN+rVV10", "starting_structure": "a calculated one from the Alexandria database"}, "values": {"electron_mass_mₑ": "over 50", "electron_masses_by_direction_mₑ": {"along a": "over 50", "along b": "over 50", "normal to the ab plane": "over 50"}, "electron_density_of_states_mass_mₑ": 26, "effective_density_of_conduction_states_at_300_K_per_cm3": 3.4e+21, "conduction_bottom_at": "zone-boundary point k = (0, 0, 0.5)", "distance_to_the_next_conduction_band_eV": 0.0, "hole_mass_mₑ": 5.4, "hole_masses_by_direction_mₑ": {"along a": 3.5, "along b": 4.0, "normal to the ab plane": "over 50"}, "hole_density_of_states_mass_mₑ": 7.8, "effective_density_of_valence_states_at_300_K_per_cm3": 5.5e+20, "valence_top_at": "near k = (0.08, 0, 0.17)", "distance_to_the_next_valence_band_eV": 0.84}, "ground_state": {"method": "r²SCAN+rVV10", "program": "dft", "energy_above_hull_meV_per_atom": 75, "magnetic_order": "none"}, "notes_on_the_results": {"notes": ["The conduction band comes within 0.02 eV of its bottom at a point near k = (0.08, 0, 0.17) too.", "Electrons, whose edge lies at the zone-boundary point k = (0, 0, 0.5): 81 mₑ along a, 83 along b and 4800 normal to the ab plane, with a harmonic mean of 120. Their band comes within 0.02 eV of that edge at a point near k = (0.08, 0, 0.17), where the gap counts as direct. Their density-of-states mass, with all bands and valleys, is 26.5 mₑ. At the edge's own wavevector, the next band lies 0.05 eV higher. Among the states within 0.1 eV of the edge, that vertical distance falls to zero.", "Holes, whose edge lies at a point near k = (0.08, 0, 0.17): 3.47 mₑ along a, 3.95 along b and 86 normal to the ab plane, with a harmonic mean of 5.42. Their density-of-states mass, with all bands and valleys, is 7.79 mₑ. At the edge's own wavevector, the next band lies 0.97 eV lower. Among the states within 0.1 eV of the edge, that vertical distance falls to about 0.84 eV.", "The gap of these bands, 0.50 eV, is well under HSE06's with spin–orbit coupling, 0.99, so their edges may be other states than the real ones, or have other shapes.", "The conduction band may be cerium's 4f, which r²SCAN misplaces.", "The remaining notes are on the crystal's structure and ground state.", "In r²SCAN+rVV10, a gap as narrow as this crystal's is often half the real one, or less.", "Its Ce comes out tetravalent, with no moment, which is doubtful in a compound without N, O, F or Cl: in our tests Ce was trivalent in all 30 such compounds that had a gap and a measured structure, though most of their formulas ask for that. So the real crystal, if it exists, may have moments on Ce, and then a narrower gap or none, whatever the method's usual error."], "on_the_method": {"known_error": "We have no test on bands as narrow as its electrons' and holes', whose masses depend strongly on the functional, and whose real carriers often hop as small polarons."}}, "run_times": {"this_property": ["r²SCAN+rVV10 single point with band energies, 4 runs (11 atoms, 63 k-points): from 25 s (bands at 55 k-points) to 76 s (bands at 320 k-points) on 16 vCPUs (Intel Xeon), summing to 3.0 min.", "r²SCAN+rVV10 single point with band energies (11 atoms, 63 k-points, bands at 1 k-point): 32 s on 4 vCPUs (Intel Xeon).", "BoltzTraP2, band interpolation and Boltzmann transport (11 atoms, 15 bands, 316 irreducible k-points): 4 s on 4 vCPUs (AMD EPYC).", "Together these used 51 vCPU-minutes."]}}